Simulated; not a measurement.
{"formula": "Rh5InAl4", "space_group": "P4/mmm", "property": "orbital make-up of the electronic states", "method": {"name": "r²SCAN, with Löwdin's projections of the states", "program": "our DFT code", "known_error": "In our tests on 61 crystals, our DFT code and VASP agreed within 0.05 eV on a centre and 1 point on a share nine times in ten, but another choice of orbitals often changes a share by 10 to 60% of itself, and typically moves a centre by 0.1 eV, or by 0.3 for an early metal's d and 0.7 for a metal's p."}, "notes": ["Our DFT code projects the states on free atoms' orbitals, made orthogonal by Löwdin's method, and our own script averages over energy, so counts and shares are approximate.", "A shell's centre is the mean energy of the middle 80% of its filled states, over all its element's atoms, and its marks are the means around their 10% and 90% points. Its count includes its share of the bonds, so a formally empty shell has one too.", "Energies are from the Fermi level, and states are counted down to −12 eV, or −17 for In 5s, In 5p and Al 3p. A shell may have gaps between its marks, so its centre is a mean and needn't be a level. Weight in a distant band can pull a mark far out, and the centre too.", "Densities of states are of both spins, and are converged to about 5%, except beside narrow peaks and in dips. Those at the Fermi level are averaged over about 0.1 eV, so beside a steep edge they take in its tail.", "The rest of the states lies in shells that aren't named, such as most elements' outer s, or in no orbital, as between the atoms. Most metals' empty p shells aren't projected on, so their neighbours' counts and shares take in part of that weight.", "These states are calculated without spin–orbit coupling, which would split In 5p."], "structure": {"cell": {"a": 2.971, "c": 15.715}, "sites": [["Rh", "1a", 0, 0, 0], ["Rh", "2g", 0, 0, 0.1892], ["Rh", "2g", 0, 0, 0.3791], ["In", "1d", 0.5, 0.5, 0.5], ["Al", "2h", 0.5, 0.5, 0.0958], ["Al", "2h", 0.5, 0.5, 0.2881]], "relaxed_in": "r²SCAN", "starting_structure": "a calculated one from the Alexandria database"}, "values": {"filled_shells": {"Rh 4d": {"electrons_per_atom": 8.5, "centre_eV": -3.14, "lower_mark_eV": -5.5, "upper_mark_eV": -1.5}, "In 5s": {"electrons_per_atom": 0.9, "centre_eV": -7.08, "lower_mark_eV": -9.7, "upper_mark_eV": -3.8}, "In 5p": {"electrons_per_atom": 2.1, "centre_eV": -4.24, "lower_mark_eV": -8.1, "upper_mark_eV": -1.1}, "Al 3p": {"electrons_per_atom": 2.0, "centre_eV": -4.58, "lower_mark_eV": -7.9, "upper_mark_eV": -1.6}}, "states_at_the_fermi_level_per_eV_per_atom": 0.26, "mean_states_per_eV_per_atom_in_ranges_from_the_fermi_level": {"−1.5 to 0 eV": 0.35, "−0.3 to 0 eV": 0.25, "0 to 0.3 eV": 0.24, "0 to 1.5 eV": 0.37}, "shares_at_the_fermi_level_percent": {"Rh 4d": 63, "Al 3p": 20, "In 5p": 8, "the rest": 9}, "states_at_the_fermi_level_per_eV_per_atom_of_its_element": {"Rh 4d": 0.33, "In 5s": 0.011, "In 5p": 0.2, "Al 3p": 0.13}}, "ground_state": {"method": "r²SCAN", "program": "our DFT code", "energy_above_hull_meV_per_atom": 4, "magnetic_order": "none"}, "notes_on_the_results": {"notes": ["Within 1.5 eV of the Fermi level the density of states, per eV and atom and averaged over about 0.1 eV, is highest (0.98) at the lower end of that range. Within 1.5 eV of the Fermi level it is lowest (0.23) at −0.35 eV."]}, "run_times": {"this_property": ["Our DFT code, r²SCAN single point with density of states (10 atoms, 432 k-points, 2,420-point k-mesh for the density of states): 16 s on 16 vCPUs (AMD EPYC)."]}}